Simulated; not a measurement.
{"property": "hyperfine couplings of a paramagnetic defect, as ESR and ENDOR would see them", "host": "α-Al₂O₃", "formula": "Al2O3", "defect": "N on a site of O next to an interstitial Cu", "symbol": "N_O–Cu_i", "charge": -1, "spin_S": "1/2", "method": "Every coupling is calculated by DFT, and not measured, in the plane-wave PAW program VASP 6.6.1 (a patched build), with the tensors as in Szász, Hornos, Marsman and Gali (Phys. Rev. B 88, 075202). Each is under its method's name: the screened hybrid HSE06; DD-PBE0, an unscreened hybrid with a share of 1/ε∞ = 0.322 of exact exchange (with ε∞ from r²SCAN in our DFT code); the meta-GGA r²SCAN; or the GGA PBEsol. With less exact exchange a trapped carrier tends to spread further. The cell has 190 sites, on r²SCAN's lattice from our DFT code, with the Γ point alone, a cutoff of 450 eV and the PAW files Al_GW, Cu_pv, N and O. The starting structure and the spin came from an earlier search over sites, shapes and spins, in r²SCAN and HSE06 in our DFT code. HSE06 relaxed it at that spin, aiming at forces under 0.05 eV/Å. Each method was then made self-consistent at that one structure and spin, from HSE06's orbitals. The contact term includes VASP's perturbative term for the core's polarisation at Cu, N and O, which VASP finds with a GGA's potential in every method. It leaves out the frozen core's polarisation at Al. The calculation is scalar-relativistic, with no spin–orbit coupling, and so has no g shift and no orbital term. It has no vibrations either. Nuclear spins, moments and abundances are from EasySpin's table, after Stone (IAEA INDC(NDS)-0658 and 0650).", "lab_check": "For transition-metal guests' own nuclei, the method missed its check against 28 measured couplings: HSE06's median error in a coupling's size was 39%, with 8 within 30%. DD-PBE0's was 39%, r²SCAN's 51% and PBEsol's 48%. Even the 16 d³ and d⁵ ions of V to Fe, which have little orbital moment, were all too small in size in HSE06, by 30 to 57%. The 5 d⁷ and d⁸ ions of Co, Ni and Cu, whose orbital term is left out, were all too large, by 15 to 216%. For nuclei other than transition-metal guests' own, the method passed its check against 73 measured couplings of 45 centres: HSE06's median error in a coupling's size was 7%, with 65 within 30%. DD-PBE0's was 7%, r²SCAN's 10% and PBEsol's 19%. HSE06's median error in 16 measured quadrupole couplings' sizes was 8%, and 58 of 71 centres had the point group of their source's model. Signs weren't checked, and many of the measured values were read from abstracts or from others' tables. Another 8 measured centres have no finished calculation.", "known_error": "In tests in HSE06 on a few centres, the largest coupling of the atom with the most spin changed by up to 7% in a cell twice as large (5 centres, in SiC, AlN, Si₃N₄ and HfO₂), by up to 3% with a higher cutoff and finer grids (9 centres), and by under 1% when relaxed further (10). In the first two of those tests, weaker couplings changed by up to 11% and 6%. All of those were at the Γ point. For five more centres in smaller cells of InGaZnO₄, In₂O₃ and ZnO, three of them at a mean-value point, the higher cutoff and finer grids changed none by over 4%. In narrower gaps the spin reaches further, and the errors are larger: for Se⁺ in Si, in PBEsol, 512 sites on a mesh changed the nearest Si's coupling by about 20%, and a weaker one by over a factor of two. Each PAW file was tested on a few small radicals or free ions, against all-electron X2C in PySCF in the same functional, with the coupling's operator by our own code. Each isotope below has VASP's error in a for the worst test with s-like spin, and for the worst with pure p or d spin, whose a comes from polarisation alone, where there was such a test. Those errors are percentages of the all-electron HSE06 value, and a positive one lies on the side away from zero. With p or d spin, much of r²SCAN's and PBEsol's difference from HSE06 in a is this error in the core's treatment, so b and the atoms' spins compare the functionals more fairly. The field gradients weren't tested in that way. Quadrupole couplings of B, Zn, Ga, Ge and In may be somewhat off. Searching 61 defects again, with three times the random moves, found a lower state at 7 of their 183 stable charges (4%).", "definitions": "Couplings are for H = S·A·I, with the state's whole spin S, and include the sign of the isotope's magnetic moment. The isotropic part a is the contact term. The axial part b is half of the dipolar principal value of largest size, so an axial tensor has a + 2b along its axis and a − b across it. At g = 2, 28.0 MHz splits a line by 1 mT. Vzz is the electric field gradient's principal value of largest size, and η is |Vxx − Vyy|/|Vzz|. In the methods other than HSE06, b and Vzz are from the principal values whose axes lie nearest to HSE06's. An atom's spin is the net spin, in electrons, of all the space that is nearer to it than to any other atom, so a vacancy's is shared among its neighbours. The parts by angular momentum are those within its PAW sphere, which misses much of a diffuse orbital and can take in some of a neighbour's. Places are in Å from the defect's middle. They and the axes are in the Cartesian frame of the primitive cell below. A small v is a vacancy.", "notes": ["In the search this charge was never the lowest, at any Fermi level in the gap, so it would be seen only out of equilibrium, as after light or irradiation.", "The quadrupole coupling of Al may be somewhat too small, through its PAW file."], "structure_in_HSE06": {"in_words": "One N lies on a 4-fold site of O, with 4 Al at 1.86 to 2.01 Å and 1 Cu at 1.93 Å. One Cu lies between the sites, with 1 N at 1.93 Å, 5 O at 2.01 to 2.44 Å and 4 Al at 2.12 to 2.60 Å. Those two atoms are 1.93 Å apart. Of the host's other atoms, these have drawn apart: Al–O from 1.86 to 2.53 Å.", "atoms_as_element_x_y_z_spin": ["N -0.44 -0.58 0.64 0.01", "Cu 0.44 0.58 -0.64 0.24", "Al -2.07 -0.42 -0.24 0.00", "Al 0.33 -1.78 1.89 0.00", "Al 0.28 0.93 1.58 0.00", "Al 0.29 -1.87 -0.71 0.00", "O 1.48 -0.84 -1.62 0.12", "O 2.05 1.05 0.63 0.01", "Al 0.25 1.10 -2.69 0.26", "O -1.57 0.91 -1.69 0.09", "O 1.13 2.66 -1.65 0.11", "O -0.62 2.38 0.61 0.01", "O -0.40 -3.14 0.58 0.00"]}, "spin_on_all_atoms_by_element": {"HSE06": {"Al": 0.3, "Cu": 0.24, "N": 0.01, "O": 0.46}, "DD-PBE0": {"Al": 0.3, "Cu": 0.24, "N": 0.01, "O": 0.45}, "r²SCAN": {"Al": 0.29, "Cu": 0.24, "N": 0.01, "O": 0.47}, "PBEsol": {"Al": 0.29, "Cu": 0.2, "N": 0.01, "O": 0.5}}, "isotopes": {"⁶³Cu": {"I": "3/2", "γ/2π_MHz/T": 11.3, "Q_barn": -0.22, "natural_abundance_percent": 69.17, "tests_on_radicals": {"with pure d spin": {"all_electron_a_in_HSE06_MHz": -367, "VASP's_error_percent": {"HSE06": -21, "r²SCAN": 2}}, "with s-like spin": {"all_electron_a_in_HSE06_MHz": 5937, "VASP's_error_percent": {"HSE06": 1, "r²SCAN": 1, "PBEsol": 3}}, "VASP's_error_in_b_in_HSE06_percent": 6}}, "¹⁴N": {"I": "1", "γ/2π_MHz/T": 3.078, "Q_barn": 0.02044, "natural_abundance_percent": 99.632, "tests_on_radicals": {"with s-like spin": {"all_electron_a_in_HSE06_MHz": 127, "VASP's_error_percent": {"HSE06": 2, "r²SCAN": 13, "PBEsol": 5}}, "with pure p spin": {"all_electron_a_in_HSE06_MHz": 26.2, "VASP's_error_percent": {"HSE06": 6, "r²SCAN": 67, "PBEsol": 22}}, "VASP's_error_in_b_in_HSE06_percent": 3}}, "²⁷Al": {"I": "5/2", "γ/2π_MHz/T": 11.103, "Q_barn": 0.1466, "natural_abundance_percent": 100.0, "tests_on_radicals": {"with s-like spin": {"all_electron_a_in_HSE06_MHz": 640, "VASP's_error_percent": {"HSE06": -1, "r²SCAN": -5, "PBEsol": 0}}, "with pure p spin": {"all_electron_a_in_HSE06_MHz": -118, "VASP's_error_percent": {"HSE06": 4, "r²SCAN": 11, "PBEsol": -4}}, "VASP's_error_in_b_in_HSE06_percent": 0}}, "¹⁷O": {"I": "5/2", "γ/2π_MHz/T": -5.774, "Q_barn": -0.0256, "natural_abundance_percent": 0.038, "tests_on_radicals": {"with s-like spin": {"all_electron_a_in_HSE06_MHz": -275, "VASP's_error_percent": {"HSE06": 3, "r²SCAN": 15, "PBEsol": 6}}, "with pure p spin": {"all_electron_a_in_HSE06_MHz": -58.8, "VASP's_error_percent": {"HSE06": 5, "r²SCAN": 69, "PBEsol": 19}}, "VASP's_error_in_b_in_HSE06_percent": 2}}}, "about_the_shells": "No symmetry was imposed on the runs. The approximate point group has those of the crystal's operations that keep the nearby atoms within 0.07 Å (0.2 Å in a flexible network, if its bonds match), and the main spins and their couplings within 15%, in HSE06 or on a mesh if one was run. Spins and tensors are averaged over it, since the supercell and its k-point often have less symmetry than the defect. Where they split like nuclei by more than that, the group found is too low. A shell is the nuclei of one element that lie about as far from the defect's middle and whose principal values match within about 5% of the largest, by symmetry or by chance. Its values are their mean, and its place, neighbours and axis are those of one of them. Only the defect's own atoms, those with the most spin and the most strongly coupled are given, and none that lies nearly as close to the defect's image in the next cell. The values are for one frozen structure, whose spin can be gathered on fewer atoms than ESR finds. A real centre that hops or tunnels between like distortions shows their average, and one on another of the host's sites may differ.", "approximate_point_group": "C1", "shells": [{"nucleus": "⁶³Cu", "count": 1, "role": "the defect's own", "place_Å": "0.44 0.58 -0.64", "from_the_nearest_atom_with_the_most_spin_Å": 2.12, "neighbours": "1 N at 1.93 Å, 3 O at 2.01 to 2.29 Å and 2 Al at 2.12 to 2.25 Å", "spin_on_each_atom": {"HSE06": 0.239, "DD-PBE0": 0.243, "r²SCAN": 0.236, "PBEsol": 0.205}, "spin_in_its_sphere_in_HSE06": {"s": 0.096, "p": 0.04, "d": 0.008}, "isotropic_a_MHz": {"HSE06": 2569, "DD-PBE0": 2581, "r²SCAN": 2683, "PBEsol": 2265}, "core's_part_of_a_in_HSE06_MHz": 14.9, "axial_b_MHz": {"HSE06": 72.5, "DD-PBE0": 77.2, "r²SCAN": 71.1, "PBEsol": 50.9}, "principal_values_in_HSE06_MHz": [2714, 2506, 2488], "axis_of_b_in_HSE06": "0.06 -0.38 0.92", "quadrupole_coupling_eQVzz/h_MHz": {"HSE06": 55.1, "DD-PBE0": 57.8, "r²SCAN": 55.2, "PBEsol": 46.0}, "η_in_HSE06": 0.37}, {"nucleus": "¹⁴N", "count": 1, "role": "the defect's own", "place_Å": "-0.44 -0.58 0.64", "from_the_nearest_atom_with_the_most_spin_Å": 3.79, "neighbours": "4 Al at 1.86 to 2.01 Å and 1 Cu at 1.93 Å", "spin_on_each_atom": {"HSE06": 0.007, "DD-PBE0": 0.006, "r²SCAN": 0.009, "PBEsol": 0.011}, "spin_in_its_sphere_in_HSE06": {"s": 0.001, "p": 0.004}, "isotropic_a_MHz": {"HSE06": 4.43, "DD-PBE0": 3.67, "r²SCAN": 5.63, "PBEsol": 7.74}, "core's_part_of_a_in_HSE06_MHz": -0.21, "axial_b_MHz": {"HSE06": 0.62, "DD-PBE0": 0.6, "r²SCAN": 0.71, "PBEsol": 0.64}, "principal_values_in_HSE06_MHz": [5.67, 3.87, 3.76], "axis_of_b_in_HSE06": "-0.14 -0.38 0.92", "quadrupole_coupling_eQVzz/h_MHz": {"HSE06": -0.54, "DD-PBE0": -0.53, "r²SCAN": -0.55, "PBEsol": -0.57}, "η_in_HSE06": 0.86}, {"nucleus": "²⁷Al", "count": 1, "role": "the one with the most spin in HSE06", "place_Å": "0.25 1.10 -2.69", "neighbours": "5 O at 1.79 to 2.08 Å and 1 Cu at 2.12 Å", "spin_on_each_atom": {"HSE06": 0.257, "DD-PBE0": 0.271, "r²SCAN": 0.243, "PBEsol": 0.189}, "spin_in_its_sphere_in_HSE06": {"s": 0.116, "p": 0.073, "d": 0.011}, "isotropic_a_MHz": {"HSE06": 1121, "DD-PBE0": 1180, "r²SCAN": 1002, "PBEsol": 833}, "axial_b_MHz": {"HSE06": 30.3, "DD-PBE0": 32.4, "r²SCAN": 29.2, "PBEsol": 20.8}, "principal_values_in_HSE06_MHz": [1182, 1091, 1091], "axis_of_b_in_HSE06": "0.24 -0.36 0.90", "quadrupole_coupling_eQVzz/h_MHz": {"HSE06": -19.8, "DD-PBE0": -20.5, "r²SCAN": -19.5, "PBEsol": -16.9}, "η_in_HSE06": 0.04}, {"nucleus": "¹⁷O", "count": 1, "place_Å": "1.48 -0.84 -1.62", "from_the_nearest_atom_with_the_most_spin_Å": 2.53, "neighbours": "3 Al at 1.82 to 1.88 Å and 1 Cu at 2.01 Å", "spin_on_each_atom": {"HSE06": 0.125, "DD-PBE0": 0.127, "r²SCAN": 0.123, "PBEsol": 0.11}, "spin_in_its_sphere_in_HSE06": {"s": 0.018, "p": 0.085}, "isotropic_a_MHz": {"HSE06": -168, "DD-PBE0": -171, "r²SCAN": -169, "PBEsol": -146}, "core's_part_of_a_in_HSE06_MHz": 13.0, "axial_b_MHz": {"HSE06": -18.6, "DD-PBE0": -19.0, "r²SCAN": -18.4, "PBEsol": -15.9}, "principal_values_in_HSE06_MHz": [-205, -149, -149], "axis_of_b_in_HSE06": "-0.53 0.85 0.03", "quadrupole_coupling_eQVzz/h_MHz": {"HSE06": 2.22, "DD-PBE0": 2.39, "r²SCAN": 1.97, "PBEsol": 1.35}, "η_in_HSE06": 0.8}, {"nucleus": "¹⁷O", "count": 1, "place_Å": "1.13 2.66 -1.65", "from_the_nearest_atom_with_the_most_spin_Å": 2.08, "neighbours": "4 Al at 1.85 to 2.08 Å", "spin_on_each_atom": {"HSE06": 0.105, "DD-PBE0": 0.107, "r²SCAN": 0.104, "PBEsol": 0.094}, "spin_in_its_sphere_in_HSE06": {"s": 0.018, "p": 0.065}, "isotropic_a_MHz": {"HSE06": -176, "DD-PBE0": -178, "r²SCAN": -173, "PBEsol": -158}, "core's_part_of_a_in_HSE06_MHz": 9.05, "axial_b_MHz": {"HSE06": -14.4, "DD-PBE0": -14.8, "r²SCAN": -14.3, "PBEsol": -12.2}, "principal_values_in_HSE06_MHz": [-205, -162, -161], "axis_of_b_in_HSE06": "0.33 0.94 -0.09", "quadrupole_coupling_eQVzz/h_MHz": {"HSE06": 2.63, "DD-PBE0": 2.71, "r²SCAN": 2.48, "PBEsol": 2.1}, "η_in_HSE06": 0.99}, {"nucleus": "¹⁷O", "count": 1, "place_Å": "-1.57 0.91 -1.69", "from_the_nearest_atom_with_the_most_spin_Å": 2.08, "neighbours": "4 Al at 1.81 to 2.08 Å and 1 Cu at 2.29 Å", "spin_on_each_atom": {"HSE06": 0.094, "DD-PBE0": 0.096, "r²SCAN": 0.091, "PBEsol": 0.081}, "spin_in_its_sphere_in_HSE06": {"s": 0.016, "p": 0.061}, "isotropic_a_MHz": {"HSE06": -149, "DD-PBE0": -151, "r²SCAN": -146, "PBEsol": -131}, "core's_part_of_a_in_HSE06_MHz": 8.79, "axial_b_MHz": {"HSE06": -13.4, "DD-PBE0": -13.9, "r²SCAN": -13.1, "PBEsol": -11.0}, "principal_values_in_HSE06_MHz": [-176, -136, -136], "axis_of_b_in_HSE06": "0.99 -0.03 0.12", "quadrupole_coupling_eQVzz/h_MHz": {"HSE06": 2.47, "DD-PBE0": 2.57, "r²SCAN": 2.34, "PBEsol": 1.9}, "η_in_HSE06": 0.62}, {"nucleus": "¹⁷O", "count": 1, "place_Å": "1.77 0.95 -3.81", "from_the_nearest_atom_with_the_most_spin_Å": 1.9, "neighbours": "4 Al at 1.85 to 2.00 Å", "spin_on_each_atom": {"HSE06": 0.018, "DD-PBE0": 0.018, "r²SCAN": 0.016, "PBEsol": 0.016}, "spin_in_its_sphere_in_HSE06": {"s": 0.003, "p": 0.009}, "isotropic_a_MHz": {"HSE06": -33.5, "DD-PBE0": -32.4, "r²SCAN": -31.9, "PBEsol": -37.2}, "core's_part_of_a_in_HSE06_MHz": 1.09, "axial_b_MHz": {"HSE06": -2.39, "DD-PBE0": -2.53, "r²SCAN": -2.16, "PBEsol": -1.71}, "principal_values_in_HSE06_MHz": [-38.2, -31.1, -31.0], "axis_of_b_in_HSE06": "-0.45 0.00 0.89", "quadrupole_coupling_eQVzz/h_MHz": {"HSE06": 2.48, "DD-PBE0": 2.49, "r²SCAN": 2.38, "PBEsol": 2.31}, "η_in_HSE06": 0.4}, {"nucleus": "¹⁷O", "count": 1, "place_Å": "-0.44 -0.28 -3.83", "from_the_nearest_atom_with_the_most_spin_Å": 1.91, "neighbours": "4 Al at 1.87 to 1.99 Å", "spin_on_each_atom": {"HSE06": 0.015, "DD-PBE0": 0.015, "r²SCAN": 0.013, "PBEsol": 0.014}, "spin_in_its_sphere_in_HSE06": {"s": 0.003, "p": 0.008}, "isotropic_a_MHz": {"HSE06": -26.4, "DD-PBE0": -25.3, "r²SCAN": -25.4, "PBEsol": -30.9}, "core's_part_of_a_in_HSE06_MHz": 1.01, "axial_b_MHz": {"HSE06": -2.13, "DD-PBE0": -2.25, "r²SCAN": -1.92, "PBEsol": -1.52}, "principal_values_in_HSE06_MHz": [-30.7, -24.3, -24.3], "axis_of_b_in_HSE06": "0.41 0.32 0.86", "quadrupole_coupling_eQVzz/h_MHz": {"HSE06": 2.87, "DD-PBE0": 2.89, "r²SCAN": 2.74, "PBEsol": 2.63}, "η_in_HSE06": 0.2}], "agreement_between_methods": {"about": "Each is against HSE06. The overlap is 1 − Σ|s − s′|/Σ(|s| + |s′|) over all atoms, and is 1 where their spins are the same. The counts and the mean are over the shells above that have a principal value of 5 MHz or more in HSE06, and the mean is of the changes' sizes, in the principal value whose axis lies nearest to that of HSE06's largest.", "DD-PBE0": {"overlap_of_the_atoms'_spins": 0.98, "shells_with_the_same_sign_of_a": "8 of 8", "same_strongest_shell": true, "mean_change_in_the_largest_principal_value_percent": 4}, "r²SCAN": {"overlap_of_the_atoms'_spins": 0.97, "shells_with_the_same_sign_of_a": "8 of 8", "same_strongest_shell": true, "mean_change_in_the_largest_principal_value_percent": 7}, "PBEsol": {"overlap_of_the_atoms'_spins": 0.85, "shells_with_the_same_sign_of_a": "8 of 8", "same_strongest_shell": true, "mean_change_in_the_largest_principal_value_percent": 19}}, "host_crystal": {"space_group": "R-3c", "primitive_cell_Å": ["-4.7596 0.0000 0.0000", "2.3798 -4.1219 0.0000", "-2.3798 1.3740 4.3321"], "supercell_matrix": [[-2, -3, -1], [0, 2, -1], [3, 0, -1]], "nearest_image_Å": 12.7}, "run_times": ["a rough start in PBEsol or PBEsol+U, an HSE06 relaxation, and the couplings in HSE06 and then in the three other methods, in VASP (191 atoms): 5,065 s on 16 vCPUs (Intel Xeon)."]}